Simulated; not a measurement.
{"formula": "Cu2CdSiTeSe3", "space_group": "Cm", "property": "point defect", "of": {"defect": "interstitial H"}, "method": {"name": "HSE06 supercell at one k-point, with the atoms held where r²SCAN left them after a search in PBEsol, and corrected for its size", "program": "VASP 6.6.1, with our DFT code for the band gap and the permittivities, and pydefect 0.10.1 for the correction", "known_error": "Hydrogen's levels were 0.09 eV from measured ones on average in eight semiconductors."}, "notes": ["Charges from +1 to −1 were calculated, in a supercell of 48 atoms whose images lie 10.7 Å apart. There, at one mean-value k-point, away from Γ, VASP relaxed 14 defect structures with PBEsol, and then, with r²SCAN, the best at each charge that the defect held. A relaxation stops, often at its first step in the second functional, once it is predicted to gain under 4 meV more in the first or 8 meV in the second, and that gain is counted. One that runs out of steps may have up to 50 meV left. The size correction (after Kumagai and Oba) uses a static permittivity of 11.2 to 12.0 by axis.", "Only its likeliest places were calculated, so a lower one may have been missed. Only the nearest neighbours are listed, so longer bonds may be left out.", "The remaining notes are on the crystal's structure and ground state.", "r²SCAN puts Cu's and Ag's filled d levels too high, so such a compound's gap is typically 0.6 to 1.1 eV too narrow, and can close."], "values": {"host_band_gap_eV": 1.37, "stable_charges": [1, -1], "transition_levels": [{"charges": "+1/-1", "above_valence_band_eV": 0.69, "below_conduction_band_eV": 0.68}]}, "structure": {"cell": {"a": 8.287, "b": 8.237, "c": 6.878, "beta": 126.03}, "sites": [["Cu", "4b", 0, 0.2373, 0], ["Cd", "2a", 0.4943, 0, 0.4776], ["Si", "2a", 0.9767, 0, 0.4798], ["Te", "2a", 0.3524, 0, 0.7599], ["Se", "2a", 0.8913, 0, 0.7448], ["Se", "4b", 0.3576, 0.2779, 0.2237]], "relaxed_in": "r²SCAN", "starting_structure": "a calculated one from the Open Quantum Materials Database"}, "ground_state": {"method": "r²SCAN", "program": "our DFT code", "energy_above_hull_meV_per_atom": 21, "magnetic_order": "none"}, "notes_on_the_results": {"notes": ["VASP then ran HSE06 on three of the defect's structures and on the perfect cell, with the atoms held. Those are the states that were stable in r²SCAN or might become so, and the hybrid hasn't tested any other charge. The valence-band top is the perfect cell's highest level, moved by r²SCAN's step from its k-point to the true top, and the gap of 1.4 eV is HSE06's by our DFT code. These values leave out spin–orbit coupling, which narrows the ground state's gap by 0.06 eV.", "As the Fermi level rises through the gap, the defect's charge goes from +1 to −1. (+1/−1) lies 0.69 eV above the valence-band top and 0.68 eV below the conduction-band bottom. It takes more than one electron at once (negative U), and there the charge 0 lies 0.63 eV higher by a hydrogen-like estimate.", "Counting from the valence-band top, the study from r²SCAN's energies, in the same gap, has (+1/−1) at 0.66 eV.", "At a charge of +1, it has 1 Se at 1.56 Å and 1 Cu at 1.84 Å. At a charge of −1, it has 1 Si at 1.53 Å."]}, "run_times": {"this_property": ["Our DFT code, r²SCAN single point (8 atoms, 60 k-points): 6 s on 4 vCPUs (AMD EPYC 9R45).", "Our DFT code, HSE06 single point with band energies (8 atoms, 75 k-points, bands at 3 k-points): 87 s on 16 vCPUs (Intel Xeon 6975P-C).", "Our DFT code, r²SCAN single point with band energies (8 atoms, 5×5×5 k-mesh, bands at 4 k-points): 13 s on 4 vCPUs (Intel Xeon 6975P-C).", "Our DFT code, r²SCAN DFPT Γ-point phonons, permittivity and Born charges with their ground state (8 atoms, 200 k-points, further k-points of its own for the field's response): 3.0 min on 16 vCPUs (AMD EPYC).", "pydefect, finite-size charge corrections, 16 runs: 2 to 4 s each on 4 vCPUs (AMD EPYC), summing to 41 s.", "Its runs, timed or not, include those on the perfect crystal, and the semilocal search for the defect's structures."]}}